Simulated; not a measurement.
{"formula": "MgNi4Sb", "space_group": "F-43m", "property": "electric field gradients and quadrupole couplings", "method": {"name": "r²SCAN", "program": "our DFT code", "known_error": "In our tests on 74 crystals, 83 quadrupole couplings of various elements lay typically 10% from the measured ones, and within 25% four times in five, though small ones can be far off."}, "notes": ["The gradients are for atoms at rest. Vzz is the tensor's principal value of largest size. A coupling is the size of eQVzz/h, for the isotope's tabulated quadrupole moment Q (Stone, IAEA, INDC(NDS)-0833, 2021).", "Spin–orbit coupling is left out, which can move the gradients at and beside Sb. In our tests it moved some heavy elements' by next to nothing, and Bi's in Bi₂Se₃ by over half.", "The gradient at Ni is less sure than the known error says. In our repeats of gradients over 0.3 × 10²¹ V/m² that passed our other checks, our DFT code's and VASP's sizes differed by over a quarter at 17 of 48 sites of Ni and 12 of 44 of Ir, against 4% of all others."], "values": {"sites": {"Mg": {"Vzz_1e21_V_per_m2": 0.0}, "Ni": {"Vzz_1e21_V_per_m2": -4.6, "asymmetry": 0.0, "Vzz_axis": "along ⟨111⟩", "isotope": "61Ni", "quadrupole_coupling_size_MHz": 18.0, "highest_NQR_line_MHz": 9.0}, "Sb": {"Vzz_1e21_V_per_m2": 0.0}}}, "structure": {"cell": {"a": 6.807}, "sites": [["Mg", "4a", 0, 0, 0], ["Ni", "16e", 0.6251, 0.6251, 0.6251], ["Sb", "4c", 0.25, 0.25, 0.25]], "relaxed_in": "r²SCAN", "starting_structure": "a calculated one from the Alexandria database"}, "ground_state": {"method": "r²SCAN", "program": "our DFT code", "energy_above_hull_meV_per_atom": 146, "magnetic_order": "none"}, "notes_on_the_results": {"notes": ["Among the atoms of Ni, Vzz lies along 4 different directions.", "By Löwdin's projections, Ni's d orbitals hold 8.93 electrons, and dxy + dx²−y² − (dxz + dyz)/2 − dz² is +0.10, with z along the axis of Vzz. These counts move charge from anions to cations, so they compare only between sites with like neighbours, and to about 0.03 electron. A positive imbalance makes Vzz more positive, but uneven p orbitals, which aren't counted, often outweigh it."]}, "run_times": {"this_property": ["Our DFT code, r²SCAN single point with electric field gradients, 2 runs (6 atoms): 38 s (13×13×13 k-mesh) and 67 s (17×17×17 k-mesh) on 4 vCPUs (Intel Xeon).", "Our DFT code, r²SCAN single point (6 atoms, 10×10×10 k-mesh): 21 s on 4 vCPUs (Intel Xeon).", "Together these used 8.4 vCPU-minutes."]}}